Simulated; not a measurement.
{"formula": "ZnTe", "space_group": "F-43m", "property": "self-trapping of a carrier as a small polaron", "of": {"carrier": "hole"}, "method": {"name": "r²SCAN+rVV10 supercell at one k-point, searched from several distortions in PBEsol, with the carrier's self-interaction avoided by taking its energy from an orbital of the distorted, neutral cell and its forces from a run with a twentieth of it", "program": "VASP 6.6.1, with our DFT code for the permittivities", "known_error": "In 34 cases in oxides and halides, of which only three were free holes, it agreed with measurement on whether a carrier traps itself."}, "notes": ["The values leave out spin–orbit coupling.", "The remaining notes are on the crystal's structure and ground state.", "The gap in r²SCAN+rVV10 is typically 20 to 30% too narrow, by our tests.", "With spin–orbit coupling a gap in r²SCAN+rVV10 is usually too narrow, so it needn't be nearer the real one than the gap without."], "structure": {"cell": {"a": 6.082}, "sites": [["Zn", "4a", 0, 0, 0], ["Te", "4c", 0.25, 0.25, 0.25]], "relaxed_in": "r²SCAN+rVV10", "starting_structure": "a measured one from the Crystallography Open Database"}, "values": {"trapping_energy_eV": 0.0}, "ground_state": {"method": "r²SCAN+rVV10", "program": "our DFT code", "energy_above_hull_meV_per_atom": 0, "magnetic_order": "none"}, "notes_on_the_results": {"notes": ["The supercell has 54 atoms, and its images lie 12.9 Å apart. In that cell, at one mean-value k-point, away from Γ, VASP relaxed three starting distortions with PBEsol, in which none bound the hole, and then the likeliest of them with r²SCAN+rVV10. In r²SCAN+rVV10, at that k-point, the undistorted cell's highest filled orbital is 78% on Te and 22% on Zn, counting only what lies within spheres about the atoms.", "No self-trapped hole was found. From the likeliest starting structure it spread too far to count as localised in both functionals, even when the forces that it exerts on the atoms were artificially increased. So the trapping energy is given as 0. A large polaron, wider than the cell, isn't ruled out.", "A starting distortion around a single atom was calculated for Te and Zn. The valence-band top is mixed with Zn's 3d levels, which r²SCAN+rVV10 puts too high. That favours a free hole, so a hole that would trap itself may have been missed."]}, "run_times": {"this_property": ["Our DFT code, r²SCAN single point, 2 runs (2 atoms): 4 s (6×6×6 k-mesh) and 5 s (9×9×9 k-mesh) on 4 vCPUs (AMD EPYC).", "Our DFT code, r²SCAN single point with band energies, 2 runs (2 atoms, 6×6×6 k-mesh): 3 s (bands at 9 k-points) and 4 s (bands at 45 k-points) on 4 vCPUs (AMD EPYC).", "Our DFT code, r²SCAN DFPT Γ-point phonons, permittivity and Born charges with their ground state (2 atoms, 7×7×7 k-mesh, 7×7×7 k-mesh for the density and further k-points of its own for the field's response): 13 s on 4 vCPUs (AMD EPYC)."]}}